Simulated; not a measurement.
{"material": "amorphous Ti₃₂Zr₂₆W₂₄B₁₈", "nominal_atomic_percent": {"B": 18.0, "Ti": 32.0, "W": 24.0, "Zr": 26.0}, "how_its_cells_were_made": "The learned potential PET-MAD-S 1.6 cooled 6 melts of about 100 atoms (starting temperature 4400 to 4500 K) at 120 K/ps, with its pressure corrected to DFT's, to 45% of their starting temperature, and then to 300 K in a few ps. VASP, in r²SCAN at one k-point, without spin, then relaxed each glass's atoms and volume at 0 K. So fast a quench leaves more disorder than a real glass has, and the composition may really crystallise or unmix.", "cell": "Number 1 of 6. One cell's values scatter about the glass's.", "atoms_in_the_cell": {"B": 18, "Ti": 32, "W": 24, "Zr": 26}, "structure": {"method": "A learned potential's quench, relaxed in r²SCAN by VASP.", "cubic_cell_side_angstrom": 11.827, "positions_angstrom": {"B": [[7.86, 10.63, 6.52], [7.71, 6.56, 6.7], [0.16, 3.36, 10.22], [9.63, 0.2, 8.71], [10.9, 0.59, 9.8], [8.58, 8.7, 0.9], [10.18, 3.48, 3.33], [0.95, 8.73, 8.51], [6.07, 6.9, 3.61], [1.11, 9.9, 0.97], [6.3, 9.5, 10.09], [1.6, 7.24, 9.09], [8.26, 2.27, 11.37], [4.8, 9.36, 1.43], [1.95, 0.85, 7.28], [10.95, 3.4, 1.65], [6.39, 5.48, 0.72], [9.61, 10.76, 7.39]], "Ti": [[7.5, 8.35, 4.98], [11.8, 11.62, 0.05], [3.21, 2.44, 3.25], [4.69, 5.66, 11.03], [2.35, 3.98, 10.56], [0.44, 7.48, 1.1], [6.31, 0.83, 10.46], [9.21, 6.28, 8.4], [10.69, 2.52, 8.45], [0.7, 3.68, 3.27], [6.7, 11.25, 4.51], [0.87, 11.48, 5.05], [8.83, 3.83, 6.91], [8.18, 2.02, 9.16], [2.7, 8.75, 2.08], [1.77, 7.22, 6.75], [4.63, 11.38, 2.49], [9.06, 11.72, 11.02], [1.62, 9.44, 10.63], [8.66, 8.73, 10.25], [11.37, 7.51, 10.01], [1.41, 3.09, 7.81], [6.38, 3.46, 11.22], [9.14, 10.72, 1.89], [9.87, 8.24, 2.88], [4.23, 8.56, 11.08], [2.67, 9.26, 5.08], [6.42, 10.55, 0.21], [1.82, 11.73, 2.44], [9.49, 4.23, 10.22], [6.67, 7.84, 11.71], [10.8, 2.04, 5.42]], "W": [[10.48, 2.19, 11.5], [8.83, 1.01, 6.77], [11.07, 10.23, 9.33], [10.63, 5.57, 2.58], [11.52, 0.28, 7.33], [2.08, 10.44, 7.62], [6.94, 9.22, 2.45], [4.9, 7.11, 1.64], [2.23, 6.61, 11.05], [10.71, 9.35, 0.22], [7.75, 6.67, 2.02], [3.36, 8.34, 8.47], [8.72, 8.68, 7.42], [7.58, 5.77, 10.7], [11.71, 4.87, 0.12], [7.65, 10.81, 8.85], [1.62, 2.09, 5.36], [5.55, 1.68, 3.7], [9.81, 6.99, 5.7], [11.81, 9.99, 2.86], [3.18, 10.97, 0.32], [9.7, 6.79, 0.16], [4.9, 9.0, 3.96], [3.62, 6.57, 3.78]], "Zr": [[9.69, 10.84, 4.83], [0.64, 7.18, 4.07], [4.22, 1.84, 0.41], [7.21, 1.13, 1.49], [8.18, 2.17, 4.22], [5.46, 9.74, 6.81], [11.22, 4.72, 5.54], [2.41, 4.7, 5.39], [4.02, 2.21, 8.52], [1.34, 2.29, 0.72], [6.25, 0.93, 7.16], [3.8, 0.22, 5.6], [4.33, 10.94, 9.39], [6.39, 7.55, 8.69], [5.53, 4.37, 2.67], [8.6, 3.98, 1.35], [0.15, 5.26, 8.63], [2.49, 5.2, 1.62], [3.46, 5.48, 8.37], [8.02, 5.32, 4.49], [5.11, 3.41, 5.72], [1.49, 0.86, 9.75], [6.51, 4.55, 8.22], [5.19, 6.67, 6.0], [11.47, 9.17, 6.51], [10.84, 1.19, 2.56]]}}, "density": {"method": "The volume that VASP's r²SCAN gave after the learned potential's quench.", "known_error": "Against 31 measured amorphous metals it was 3% high on average, and its root-mean-square error in a change was 9%.", "g_per_cm3": 8.54}, "resistivity": {"method": "Calculated by the Kubo–Greenwood formula, in r²SCAN without spin, by our plane-wave PAW DFT code, at 500 eV on a shifted 3×3×3 mesh. The formula's delta function is broadened to a half-width of 0.1 eV at 1/e of its height. The conductivity is averaged over the axes. The structure is VASP's relaxed one, with no thermal motion, so the temperature enters only by the Fermi function. Spin–orbit coupling, localisation beyond the cell, and a real sample's impurities, voids and surfaces are left out.", "known_error": "It narrowly missed our bar on 93 measured amorphous metals with under 40% of Mn, Fe and Co. It was about 10% low on average, and the root-mean-square error of the logarithm was 26% (32% among films), against 53% for one constant. By a split made afterwards, the 71 that are based on transition metals give 21% against 28%, with 83% of clearly different pairs in the right order, where our bar is 85%. All ten that measure over 300 µΩ cm came out at 0.4 to 0.7 of that. Only one of the 93 held nitrogen, and none was a boride or phosphide of an early transition metal.", "cautions": ["Some of these results are doubtful; see the notes after them."], "at_300_k_microohm_cm": 177.0, "at_other_broadenings_microohm_cm": {"0.05 eV": 192.0, "0.2 eV": 172.0, "0.4 eV": 164.0}, "notes_on_the_results": {"cautions": ["In this cell, the program found no broadening at which the conductivity is level at 300 K.", "Among the checked alloys that were calculated at 100 to 200 µΩ cm, one constant did as well as this method (22%), so a small difference from another such alloy may not be real."]}}, "density_of_states": {"method": "Our sums over the same levels, in r²SCAN without spin, by our plane-wave PAW DFT code, each broadened by exp(−x²/s²) with s = 0.15 eV, and counting both spins.", "known_error": "It wasn't checked against measurements. A measured Sommerfeld coefficient is larger than the bare one, by the electrons' coupling to vibrations and spins.", "at_the_fermi_level_per_ev_and_atom": 0.79}, "run_times": ["r²SCAN ground state and Kubo–Greenwood sums in our DFT code (100 atoms): 257 s on 16 vCPUs (AMD EPYC)."]}